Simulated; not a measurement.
{"formula": "Tl2AgPbBr5", "space_group": "Cmc2_1", "property": "orbital make-up of the electronic states", "method": {"name": "r²SCAN+rVV10, with Löwdin's projections of the states", "program": "our DFT code", "known_error": "In our tests on 61 crystals, our DFT code and VASP agreed within 0.05 eV on a centre and 1 point on a share nine times in ten, but another choice of orbitals often changes a share by 10 to 60% of itself, and typically moves a centre by 0.1 eV, or by 0.3 for an early metal's d and 0.7 for a metal's p."}, "notes": ["Our DFT code projects the states on free atoms' orbitals, made orthogonal by Löwdin's method, and our own script averages over energy, so counts and shares are approximate.", "A shell's centre is the mean energy of the middle 80% of its filled states, over all its element's atoms, and its marks are the means around their 10% and 90% points. Its count includes its share of the bonds, so a formally empty shell has one too.", "Energies are from the valence-band top, and states are counted down to −12 eV, or −17 for Tl 6s, Tl 6p, Pb 6s, Pb 6p and Br 4p. A shell may have gaps between its marks, so its centre is a mean and needn't be a level. Weight in a distant band can pull a mark far out, and the centre too.", "The shares of the highest filled and the lowest empty state are means over any states that are degenerate with them. Those within 0.3 eV can differ, since a flatter band nearby can outweigh that state.", "The rest of the states lies in shells that aren't named, such as most elements' outer s, or in no orbital, as between the atoms. Most metals' empty p shells aren't projected on, so their neighbours' counts and shares take in part of that weight.", "These states are calculated without spin–orbit coupling, which would split Br 4p, Pb 6p and Tl 6p.", "The remaining notes are on the crystal's structure and ground state.", "r²SCAN+rVV10 puts Cu's and Ag's filled d levels too high, so such a compound's gap is typically 1 to 2 eV too narrow, and can close.", "With spin–orbit coupling a gap in r²SCAN+rVV10 is usually too narrow, so it needn't be nearer the real one than the gap without."], "caution": "The crystal's structure or ground state is in some doubt; see the notes after the results.", "values": {"filled_shells": {"Tl 6s": {"electrons_per_atom": 2.0, "centre_eV": -3.61, "lower_mark_eV": -4.9, "upper_mark_eV": -0.5}, "Tl 6p": {"electrons_per_atom": 0.8, "centre_eV": null, "lower_mark_eV": null, "upper_mark_eV": -1.2}, "Ag 4d": {"electrons_per_atom": 9.9, "centre_eV": -2.05, "lower_mark_eV": -3.4, "upper_mark_eV": -0.5}, "Pb 6s": {"electrons_per_atom": 2.0, "centre_eV": -6.75, "lower_mark_eV": -7.9, "upper_mark_eV": -0.9}, "Pb 6p": {"electrons_per_atom": 1.4, "centre_eV": null, "lower_mark_eV": null, "upper_mark_eV": -1.7}, "Br 4p": {"electrons_per_atom": 5.4, "centre_eV": -1.97, "lower_mark_eV": -3.8, "upper_mark_eV": -0.5}}, "shares_within_0.3_eV_of_the_valence_band_top_percent": {"Br 4p": 62, "Ag 4d": 25, "Tl 6s": 7, "Pb 6s": 3, "Tl 6p": 1, "the rest": 1}, "shares_within_0.3_eV_of_the_conduction_band_bottom_percent": {"Pb 6p": 53, "Tl 6p": 25, "Br 4p": 7, "Tl 6s": 1, "the rest": 14}, "shares_of_the_highest_filled_state_percent": {"Br 4p": 58, "Ag 4d": 40, "Tl 6p": 1, "the rest": 1}, "shares_of_the_lowest_empty_state_percent": {"Pb 6p": 54, "Tl 6p": 27, "Br 4p": 2, "Tl 6s": 1, "the rest": 15}}, "structure": {"cell": {"a": 4.447, "b": 18.948, "c": 13.527}, "sites": [["Tl", "4a", 0, 0.1087, 0], ["Tl", "4a", 0, 0.1252, 0.3805], ["Ag", "4a", 0, 0.4836, 0.2346], ["Pb", "4a", 0, 0.2065, 0.6814], ["Br", "4a", 0, 0.0502, 0.639], ["Br", "4a", 0, 0.2884, 0.0289], ["Br", "4a", 0, 0.3085, 0.3329], ["Br", "4a", 0, 0.3657, 0.6864], ["Br", "4a", 0, 0.4951, 0.9252]], "relaxed_in": "r²SCAN+rVV10", "starting_structure": "a calculated one from the Alexandria database"}, "ground_state": {"method": "r²SCAN+rVV10", "program": "our DFT code", "energy_above_hull_meV_per_atom": 17, "magnetic_order": "none"}, "notes_on_the_results": {"notes": ["Part of Tl 6p lies far down, among the s bands, which pull its lower mark down to −14.3 eV, and can pull its centre too, which comes out at −4.35 eV, so neither is given as a value.", "Part of Pb 6p lies far down, among the s bands, which pull its lower mark down to −13.9 eV, and can pull its centre too, which comes out at −3.98 eV, so neither is given as a value.", "The remaining notes are on the crystal's structure and ground state.", "The crystal's relaxation moved far from the starting structure."]}, "run_times": {"this_property": ["Our DFT code, r²SCAN+rVV10 single point with density of states (18 atoms, 108 k-points, 676-point k-mesh for the density of states): 4.0 min on 16 vCPUs (Intel Xeon)."]}}